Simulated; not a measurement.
{"material": "amorphous Al₅₈B₄₂ oxynitride with 30% N", "family": "silicate glasses and oxynitrides", "design": {"base": "Al", "second": "B", "second_percent": 42, "third": null, "third_percent": 0, "fourth": null, "fourth_percent": 0, "nitrogen": 30}, "nominal_atomic_percent": {"Al": 25.17, "B": 18.23, "N": 16.98, "O": 39.62}, "method": "One cell of this glass, which learned potentials quenched from the melt and DFT then relaxed. One cell's values scatter about the glass's. Springs kept the hot anions from pairing. So fast a quench leaves more disorder than a real glass has, and the composition may really crystallise or unmix. VASP then calculated the cells in r²SCAN+rVV10 at one k-point, without spin. A cell counts as relaxed if no force is over 0.15 eV/Å. A learned potential proposes how the ions follow a strain or a field, and directions in which it slides are pinned. That can leave one cell's modulus a fifth too high. The moduli are Voigt's averages, an upper bound. Neighbours are counted within 1.32 times the cation's usual distance to its three nearest anions, and their means are over the cations. The mean bond length averages each kind of bond's median. The formation energy is from the elements' crystals and molecules, whose runs had their own cutoff and k-meshes, with no correction. The electrons' responses are plain r²SCAN's. The spectrum is of independent electrons on a finer mesh, with the empty bands raised by HSE06's shift. Tauc's line is fitted where α is 30,000 to 200,000 per cm, and no gap is given where it ends well below the cells' lowest transitions. The index is at 633 nm, from ε∞ in a finite field, with that spectrum's dispersion.", "check_against_measurements": {"summary": "Against measurements on dense films and bulk glasses of oxides and oxynitrides, this method's mean error, and its root-mean-square error in a change, were: density 1% low and 5% (45 cases); Young's modulus 18% low and 21% (29 cases); index 1% high and 3% (34 cases); dielectric constant κ 3% low and 37% (76 cases); Tauc gap 13% low and 23% (31 cases, and 1 with no value). Over amorphous materials of all sorts, they were 1% high and 2% for 50 bond lengths, and 1% high and 13% for 53 coordination numbers. No formation energy or thermal conductivity was compared.", "properties": {"density": {"bar": "met", "least_change_taken_as_resolved": "12%"}, "Young's modulus": {"bar": "missed, with an error in a change of 21% (23% among films), against a bar of 11% and 64% for predicting no change", "least_change_taken_as_resolved": "26%"}, "refractive index": {"bar": "missed, with an error in a change of 4.1% among films, against a bar of 3.5% and 19% for predicting no change", "least_change_taken_as_resolved": "7%"}, "dielectric constant κ": {"bar": "missed, with an error in a change of 37% (45% among films), against a bar of 15% and 90% for predicting no change", "least_change_taken_as_resolved": "57%"}, "Tauc gap": {"bar": "missed, with an error in a change of 23%, against a bar of 9% and 39% for predicting no change", "least_change_taken_as_resolved": "26%"}, "mean bond length": {"bar": "missed, with an error in a change of 2.7% among films, against a bar of 2% and 22% for predicting no change", "least_change_taken_as_resolved": "4%"}, "mean coordination number": {"bar": "missed, with an error in a change of 13% (15% among films), against a bar of 10% and 69% for predicting no change", "least_change_taken_as_resolved": "17%"}}}, "atoms_in_the_cell": {"Al": 25, "B": 18, "N": 17, "O": 39}, "density_g_per_cm3": 2.849, "youngs_modulus_gpa": 161.469, "mean_coordination": 4.023, "mean_bond_length_angstrom": 1.715, "formation_energy_ev_per_atom": -2.343, "static_dielectric_constant": 7.784, "refractive_index": 1.763, "tauc_gap_ev": 5.217, "bulk_modulus_gpa": 131.919, "shear_modulus_gpa": 62.295, "electronic_dielectric_constant": 3.045, "hse06_gap_between_levels_at_gamma_ev": 4.439, "failures": [], "structure_from_the_learned_potential": {"cubic_cell_side_angstrom": 10.048, "positions_angstrom": {"Al": [[9.663, 3.894, 0.648], [4.473, 2.808, 2.25], [2.14, 1.006, 0.449], [2.499, 7.525, 6.883], [6.242, 0.212, 7.365], [3.028, 1.066, 4.725], [7.411, 2.395, 9.675], [8.579, 4.669, 4.128], [5.004, 1.517, 9.766], [2.428, 4.733, 3.016], [5.561, 5.529, 2.834], [5.425, 5.005, 9.509], [1.491, 3.09, 7.939], [0.641, 2.765, 5.234], [0.573, 6.006, 9.089], [0.187, 8.837, 7.944], [2.842, 0.654, 7.419], [5.988, 1.737, 3.868], [9.401, 7.611, 5.097], [4.879, 6.085, 6.051], [3.184, 3.8, 5.798], [7.52, 7.278, 7.541], [8.339, 8.27, 2.412], [7.578, 9.318, 9.893], [8.041, 2.479, 6.249]], "B": [[3.227, 5.251, 8.335], [9.568, 5.069, 6.7], [1.171, 7.167, 2.579], [9.792, 0.403, 5.086], [2.075, 6.569, 4.807], [4.693, 9.039, 5.902], [6.837, 6.628, 0.406], [8.759, 0.796, 7.662], [7.087, 0.37, 1.879], [2.115, 4.278, 0.243], [1.148, 0.764, 3.031], [1.553, 8.353, 0.284], [9.426, 1.073, 1.406], [8.106, 5.202, 8.78], [6.726, 9.234, 4.345], [6.669, 6.802, 4.592], [6.1, 3.619, 5.966], [9.542, 5.908, 2.0]], "N": [[7.538, 7.79, 0.835], [9.763, 7.078, 2.835], [0.989, 4.1, 9.415], [6.024, 9.494, 5.649], [7.521, 7.994, 4.144], [4.926, 4.256, 5.655], [6.548, 0.134, 3.235], [2.245, 2.042, 6.156], [0.788, 1.052, 1.697], [2.058, 6.436, 3.424], [8.524, 0.011, 1.727], [6.538, 0.759, 0.526], [7.548, 1.542, 7.905], [5.904, 5.79, 1.076], [7.026, 6.108, 8.991], [9.349, 1.021, 6.334], [9.178, 5.725, 7.913]], "O": [[8.957, 2.21, 0.73], [1.835, 9.139, 7.403], [3.707, 1.823, 0.915], [9.261, 4.625, 2.469], [7.119, 5.531, 3.853], [0.596, 7.861, 9.404], [0.231, 3.844, 6.738], [3.308, 4.781, 9.799], [5.251, 6.734, 4.209], [1.785, 4.028, 1.555], [9.234, 0.012, 8.712], [6.653, 6.662, 6.09], [2.35, 9.385, 0.018], [8.249, 4.012, 9.484], [6.865, 8.849, 8.288], [6.194, 2.863, 2.536], [3.673, 9.977, 5.862], [1.984, 1.576, 8.787], [4.624, 0.743, 8.174], [0.356, 1.312, 4.14], [2.979, 5.941, 5.67], [5.723, 3.154, 9.536], [6.41, 2.253, 5.478], [1.252, 7.398, 5.542], [4.203, 1.938, 3.799], [9.353, 5.671, 5.44], [7.226, 4.029, 6.649], [9.774, 5.807, 0.662], [4.539, 5.697, 8.039], [4.108, 4.466, 2.696], [8.926, 3.123, 4.771], [2.189, 6.337, 8.217], [2.859, 4.112, 7.535], [2.285, 0.195, 3.421], [9.053, 8.081, 6.857], [9.77, 9.248, 4.583], [4.247, 7.865, 6.492], [1.707, 7.682, 1.451], [1.896, 3.805, 4.412]]}}, "structure_relaxed_by_dft": {"cubic_cell_side_angstrom": 10.03, "positions_angstrom": {"Al": [[9.656, 3.885, 0.659], [4.475, 2.805, 2.243], [2.145, 0.997, 0.441], [2.491, 7.519, 6.882], [6.232, 0.228, 7.351], [3.016, 1.063, 4.716], [7.405, 2.399, 9.663], [8.551, 4.655, 4.099], [4.998, 1.518, 9.75], [2.424, 4.724, 3.007], [5.53, 5.551, 2.838], [5.411, 5.003, 9.506], [1.486, 3.072, 7.905], [0.64, 2.764, 5.207], [0.569, 5.998, 9.065], [0.18, 8.825, 7.929], [2.839, 0.654, 7.408], [5.967, 1.727, 3.873], [9.387, 7.586, 5.084], [4.874, 6.073, 6.062], [3.177, 3.814, 5.788], [7.503, 7.277, 7.532], [8.321, 8.257, 2.42], [7.59, 9.316, 9.876], [8.047, 2.479, 6.234]], "B": [[3.225, 5.241, 8.326], [9.532, 5.047, 6.683], [1.18, 7.166, 2.576], [9.784, 0.391, 5.078], [2.071, 6.54, 4.801], [4.678, 9.015, 5.891], [6.812, 6.632, 0.407], [8.745, 0.797, 7.654], [7.074, 0.38, 1.877], [2.106, 4.262, 0.236], [1.157, 0.736, 3.017], [1.571, 8.334, 0.272], [9.414, 1.06, 1.401], [8.081, 5.197, 8.759], [6.718, 9.217, 4.339], [6.654, 6.797, 4.594], [6.102, 3.619, 5.964], [9.516, 5.913, 1.981]], "N": [[7.526, 7.787, 0.837], [9.751, 7.069, 2.837], [0.988, 4.084, 9.387], [6.003, 9.48, 5.639], [7.509, 7.975, 4.142], [4.924, 4.241, 5.66], [6.526, 0.129, 3.23], [2.241, 2.045, 6.151], [0.793, 1.036, 1.686], [2.065, 6.43, 3.418], [8.513, 0.005, 1.734], [6.533, 0.766, 0.516], [7.544, 1.556, 7.891], [5.871, 5.809, 1.081], [7.007, 6.106, 8.97], [9.338, 1.006, 6.324], [9.159, 5.714, 7.888]], "O": [[8.939, 2.207, 0.733], [1.824, 9.133, 7.387], [3.701, 1.825, 0.914], [9.223, 4.62, 2.442], [7.088, 5.518, 3.843], [0.596, 7.851, 9.379], [0.197, 3.8, 6.727], [3.307, 4.777, 9.789], [5.222, 6.735, 4.216], [1.759, 4.03, 1.552], [9.219, 0.011, 8.718], [6.634, 6.651, 6.092], [2.375, 9.364, 0.007], [8.234, 4.017, 9.485], [6.86, 8.85, 8.274], [6.195, 2.833, 2.526], [3.657, 9.953, 5.851], [1.973, 1.571, 8.768], [4.614, 0.751, 8.157], [0.372, 1.304, 4.13], [2.972, 5.902, 5.664], [5.71, 3.159, 9.521], [6.413, 2.248, 5.473], [1.247, 7.371, 5.543], [4.185, 1.941, 3.791], [9.335, 5.652, 5.414], [7.24, 4.034, 6.636], [9.771, 5.805, 0.65], [4.538, 5.691, 8.026], [4.103, 4.46, 2.686], [8.908, 3.109, 4.74], [2.187, 6.331, 8.212], [2.849, 4.108, 7.524], [2.29, 0.162, 3.418], [9.032, 8.071, 6.842], [9.762, 9.218, 4.567], [4.231, 7.844, 6.491], [1.716, 7.658, 1.438], [1.888, 3.802, 4.399]]}}, "run_times": ["melt and quench on the learned potential PET-MAD-S 1.6 (with VASP's single points, to correct its pressure), 6 runs (97 to 99 atoms): 6,428 to 7,538 s each on 4 vCPUs (AMD EPYC).", "r²SCAN+rVV10 relaxation in VASP, 6 runs (97 to 99 atoms): 246 to 533 s each on 16 vCPUs (AMD EPYC, Intel Xeon).", "r²SCAN response to a field in VASP, 4 runs (97 to 99 atoms): 298 to 829 s each on 16 vCPUs (AMD EPYC, Intel Xeon).", "r²SCAN+rVV10 force constants in VASP, 4 runs (97 to 99 atoms): 438 to 540 s each on 16 vCPUs (AMD EPYC, Intel Xeon).", "r²SCAN+rVV10 elastic constants in VASP, 6 runs (97 to 99 atoms): 464 to 1,943 s each on 16 vCPUs (AMD EPYC, Intel Xeon).", "HSE06 levels in VASP, 4 runs (97 to 99 atoms): 92 to 134 s each on 16 vCPUs (AMD EPYC).", "r²SCAN optical spectrum in VASP, 4 runs (97 to 99 atoms): 398 to 593 s each on 16 vCPUs (AMD EPYC)."]}